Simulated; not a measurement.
{"formula": "EuYGe2O7", "space_group": "C2", "property": "band gap", "method": {"name": "HSE06, without phonons or spin–orbit coupling", "program": "dft", "known_error": "We have no test on trivalent europium, whose empty 4f level may set the gap, and in our tests on three chalcogenides of divalent europium, whose gaps start from 4f levels, HSE06 was 1 to 1.5 eV narrower than the measured gap."}, "notes": ["The least direct gap is taken within one spin.", "HSE06 with spin–orbit coupling isn't set up here for magnets.", "Spin–orbit coupling, which is left out, splits a partly filled f shell, and may change this gap markedly.", "Coordinates of k are in the reciprocal axes of the conventional cell.", "The remaining notes are on the crystal's structure and ground state.", "r²SCAN puts Eu's filled 4f levels too high, which narrows the gap of a compound of divalent Eu or closes it, and its volume can be 5% too small. It also binds trivalent Eu too weakly, by about 0.6 eV for each Eu atom beyond its usual error, in our test against measurement.", "r²SCAN can choose the wrong magnetic order, or give one to a crystal that really has none."], "caution": "The crystal's structure or ground state is in some doubt; see the notes after the results.", "structure": {"cell": {"a": 7.083, "b": 9.267, "c": 4.928, "beta": 102.06}, "sites": [["Eu", "2a", 0, 0, 0], ["Y", "2a", 0, 0.6114, 0], ["Ge", "4c", 0.2238, 0.2998, 0.4105], ["O", "2b", 0, 0.2655, 0.5], ["O", "4c", 0.1072, 0.8045, 0.276], ["O", "4c", 0.226, 0.4577, 0.2173], ["O", "4c", 0.2508, 0.6469, 0.7878]], "relaxed_in": "r²SCAN", "starting_structure": "a calculated one from the Alexandria database"}, "values": {"band_gap_eV": 3.54, "gap_type": "indirect", "valence_top_at": "Γ", "conduction_bottom_at": "zone-boundary point k = (0, 0, 0.5)", "least_direct_gap_eV": 3.6, "least_direct_gap_at": "zone-boundary point k = (0, 0, 0.5)", "band_gap_with_spin_orbit_eV": null}, "ground_state": {"method": "r²SCAN", "program": "dft", "energy_above_hull_meV_per_atom": 28, "band_gap_eV": 0.63, "magnetic_order": "ferromagnetic", "kind_of_order_is_decided_in_this_method": false}, "notes_on_the_results": {"notes": ["Both edges belong to the majority spin.", "The remaining notes are on the crystal's structure and ground state.", "Its Eu has a moment of about 6 μB, which marks it as trivalent, or nearly so. The real trivalent ion has no moment in its ground state, since its orbital moment, which is left out here, cancels its spin. r²SCAN also puts its one empty majority-spin 4f level at or just above the Fermi level, which closes any real gap or makes it far too narrow.", "The magnetic order is undecided, since the lowest states are too close to rank with confidence.", "The gap depends on the order: in r²SCAN and on the same k-points, another state, with opposed spins and no net moment, has a gap that is 0.06 eV wider."]}, "run_times": {"this_property": ["HSE06 single point with band energies (11 atoms, 54 k-points, bands at 5 k-points, spin-polarised): 42 s on 16 vCPUs (Intel Xeon)."]}}